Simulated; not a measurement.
{"formula": "MgMn2V2O8", "space_group": "Amm2", "property": "magnetic ground state among collinear orders", "method": {"name": "r²SCAN+U (U = 1.7 eV on Mn and 1 eV on V)", "program": "dft", "known_error": "On oxides and halides with a U in our tests, it told rightly whether a magnet has a net moment or is an antiferromagnet in 158 of 184, missed measured ordered moments by 0.3 μB on average, and gave an order to 10 of 11 that really have none. Its competing phases and elements may have used any of our builds. Put on one zero, their energies agreed within 0.13 meV per atom in nine of ten, but about one magnetic run in fifty ended in another state."}, "notes": ["The moments are spins alone, and a site's is that within a sphere whose radius is about 0.4 of its atom's shortest bond.", "In our tests on oxides of divalent Mn or Ni, the gap in r²SCAN with a U was mostly too narrow, by up to 1.8 eV."], "caution": "Some of these results are doubtful; see the notes after them.", "structure": {"cell": {"a": 6.418, "b": 5.751, "c": 8.754}, "sites": [["Mg", "2a", 0, 0, 0], ["Mn", "4c", 0.2586, 0, 0.3414], ["V", "2a", 0, 0, 0.6893], ["V", "2b", 0.5, 0, 0.9838], ["O", "4c", 0.2067, 0, 0.5769], ["O", "4c", 0.2753, 0, 0.0947], ["O", "4d", 0, 0.2372, 0.822], ["O", "4e", 0.5, 0.2424, 0.8709]], "relaxed_in": "r²SCAN+U (U = 1.7 eV on Mn and 1 eV on V)", "starting_structure": "a calculated one from the Materials Project"}, "values": {"magnetic_order": "antiferromagnetic", "kind_of_order_is_decided_in_this_method": true, "net_moment_μB_per_formula_unit": 0.0, "site_moments_μB": {"Mn": [4.14, -4.14]}, "list_of_orders": [{"order": "the ground state's order (spins opposed in all of the Mn–Mn pairs at 3.11 Å, all at 3.32 Å and all at 5.24 Å)", "energy_meV_per_magnetic_atom": -6.8}, {"order": "spins opposed in all of the Mn–Mn pairs at 3.11 Å, all at 3.32 Å and half at 5.24 Å", "energy_meV_per_magnetic_atom": -5.8}, {"order": "spins opposed in all of the Mn–Mn pairs at 3.11 Å, all at 3.32 Å and none at 5.24 Å", "energy_meV_per_magnetic_atom": -4.3}, {"order": "spins opposed in all of the Mn–Mn pairs at 3.11 Å, none at 3.32 Å and all at 5.24 Å", "energy_meV_per_magnetic_atom": -3.4}, {"order": "parallel spins", "energy_meV_per_magnetic_atom": 0}]}, "ground_state": {"method": "r²SCAN+U", "program": "dft", "energy_above_hull_meV_per_atom": 67}, "notes_on_the_results": {"notes": ["By their coarse meshes of k-points, the list's energies can be several meV off.", "Learned potentials relaxed some other structures of this formula and put them higher, and DFT didn't calculate them, so one may still be lower.", "Spins are opposed in all of the Mn–Mn pairs at 3.10 Å and in all at 3.32 Å. The spins form alternating (101) layers, 2.6 Å apart.", "This is the lowest state found from 12 collinear starts. The list's distances and energies, per Mn, are from rougher runs with fewer k-points, on the structure relaxed from parallel spins. With the two compared states relaxed and with the full k-points, this state lies 7.1 meV per Mn below parallel spins. The list leaves out further states, from −2.7 up."]}}